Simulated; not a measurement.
{"formula": "TlMgInCl6", "space_group": "P-31c", "property": "spin–orbit splittings at the band edges", "method": {"name": "r²SCAN with spin–orbit coupling", "program": "dft", "known_error": "In our tests on 11 semiconductors with no atom heavier than tellurium, r²SCAN's split-off energies were typically 5% under the measured ones (in Carrier and Wei, arXiv:cond-mat/0403409), while its gaps are usually too narrow, and its spin splittings have had only one test against measurement (Sakano et al., arXiv:1205.3005)."}, "notes": ["The bands, and so the gap, were made self-consistent with spin–orbit coupling, with no atom moved.", "The crystal has an inversion, which with time reversal keeps every level twofold, so no band's spins are split.", "Coordinates of k are in the reciprocal axes of the conventional cell.", "The remaining notes are on the crystal's structure and ground state.", "Without spin–orbit coupling, the gap in r²SCAN+rVV10 of a halide of Tl or Pb is typically about 10% too narrow."], "values": {"r²SCAN_gap_without_the_coupling_eV": 3.67, "r²SCAN_gap_with_the_coupling_eV": 3.62, "valence_top_at": "near k = (0.33, 0.33, 0.37)", "conduction_bottom_at": "Γ", "valence_spin_splitting_meV": 0, "valence_spin_splitting_coefficient_α_eV_Å": 0, "conduction_spin_splitting_meV": 0, "conduction_spin_splitting_coefficient_α_eV_Å": 0}, "structure": {"cell": {"a": 6.519, "c": 13.872}, "sites": [["Tl", "2b", 0, 0, 0], ["Mg", "2c", "1/3", "2/3", 0.25], ["In", "2d", "2/3", "1/3", 0.25], ["Cl", "12i", 0.0028, 0.3725, 0.146]], "relaxed_in": "r²SCAN+rVV10", "starting_structure": "a calculated one from the Alexandria database"}, "ground_state": {"method": "r²SCAN+rVV10", "program": "dft", "energy_above_hull_meV_per_atom": 16, "magnetic_order": "none"}, "notes_on_the_results": {"notes": ["Without the coupling, neither edge is a threefold level that lies clear of the other bands, so no split-off energy is given."]}, "run_times": {"this_property": ["r²SCAN single point, 2 runs (18 atoms): 14 s (32 k-points) and 24 s (108 k-points) on 4 vCPUs (Intel Xeon).", "r²SCAN single point with band energies, 2 runs (18 atoms, 32 k-points): 12 s (bands at 27 k-points) and 26 s (bands at 39 k-points) on 16 vCPUs (Intel Xeon).", "r²SCAN+SOC single point with band energies (18 atoms, 32 k-points, with a search for the band edges over many further k-points): 15 s on 16 vCPUs (Intel Xeon).", "Together these used 17 vCPU-minutes."]}}